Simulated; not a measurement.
{"formula": "ScZrIn2", "space_group": "Pmmm", "property": "plasma frequency and Fermi velocity", "method": {"name": "r²SCAN", "program": "The DFT code and BoltzTraP2 26.3.1", "known_error": "In our tests on 28 metals, its plasma frequencies missed the measured ones by 13% in the median and were mostly too high, most of all in the magnets Fe and FeSn, at 1.7 and 2.6 times the measured."}, "notes": ["BoltzTraP2 interpolated the bands from 744 irreducible k-points. The sums over the Fermi surface are at 300 K, without spin–orbit coupling. The plasma frequency is Drude's, unscreened. All electrons are taken to have one mean free path λ, which isn't calculated. Correlations that make electrons heavier are left out.", "These are the figures of the magnetic order that is given, and can change much with that order.", "The remaining notes are on the crystal's structure and ground state.", "r²SCAN can give a metal moments that are too large, or that the real one lacks, and can choose the wrong order."], "caution": "The crystal's structure or ground state is in some doubt; see the notes after the results.", "values": {"plasma_frequency_eV": 3.37, "rms_fermi_velocity_1e5_m_per_s": 4.44, "resistivity_times_mean_free_path_1e-16_ohm_m2": 21.1, "lowest_plasma_frequency_eV": 2.36, "highest_plasma_frequency_eV": 4.07, "resistivity_times_mean_free_path_along_best_axis_1e-16_ohm_m2": 14.7, "resistivity_times_mean_free_path_along_worst_axis_1e-16_ohm_m2": 39.6}, "structure": {"cell": {"a": 3.157, "b": 4.402, "c": 6.359}, "sites": [["Sc", "1a", 0, 0, 0], ["Zr", "1c", 0, 0, 0.5], ["In", "2t", 0.5, 0.5, 0.2491]], "relaxed_in": "r²SCAN", "starting_structure": "a calculated one from the Alexandria database"}, "ground_state": {"method": "r²SCAN", "program": "dft", "energy_above_hull_meV_per_atom": 11, "magnetic_order": "antiferromagnetic", "kind_of_order_is_decided_in_this_method": false}, "notes_on_the_results": {"notes": ["The plasma frequency is 4.07 eV along a, 3.45 along c and 2.36 along b, with a root mean square of 3.37. On their own k-mesh, these sums have 0.49 states per eV and atom at the Fermi level.", "The resistivity times λ is 14.7 × 10⁻¹⁶ Ω m² along a, 20.4 along c and 39.6 along b, with a harmonic mean of 21.1.", "The remaining notes are on the crystal's structure and ground state.", "Another structure of this formula, one from Alexandria in space group P4/mmm, lies 9 meV per atom below the crystal.", "The magnetic order is undecided, since the lowest states are too close to rank with confidence."]}, "run_times": {"this_property": ["r²SCAN single point with band energies, 7 runs (16 atoms, 624 k-points, spin-polarised): from 36 s (bands at 54 k-points) to 3.2 min (bands at 744 k-points) on 16 vCPUs, summing to 13 min.", "BoltzTraP2, band interpolation and Boltzmann transport, 4 runs (16 atoms): from 5 s (26 bands, 54 irreducible k-points) to 11 s (24 bands, 744 irreducible k-points) on 4 vCPUs (AMD EPYC), summing to 32 s.", "Together these used 3.4 vCPU-hours."]}}